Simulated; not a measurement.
{"formula": "Cu2IBr3", "space_group": "Pm", "property": "effective masses", "method": {"name": "r²SCAN+rVV10 without spin–orbit coupling or phonons, as the bare bands' conductivity masses, averaged over each edge's carriers at 300 K", "program": "The DFT code and BoltzTraP2 26.3.1"}, "notes": ["A carrier's mass is the harmonic mean over directions.", "The distance to the next band is the least at one k-point, among the states within 0.1 eV of the edge.", "The masses are averaged over magnetic domains.", "Spin–orbit coupling on its heavy atoms can change the masses markedly.", "The moments are held in their order, which a real crystal may have lost at 300 K. Another order, even of nearly the same energy, can halve or double a heavy mass.", "Values are capped at 50 mₑ. A heavier mass is only rough, and the interpolation's noise can make it far too light.", "The magnetic cell is 4 times as large as the crystal's primitive cell. That folds the bands, so the next band can be the same one, brought from another wavevector.", "The remaining notes are on the crystal's structure and ground state.", "r²SCAN binds monovalent Cu in halides too weakly against divalent Cu and the metal, by 0.3 to 0.5 eV for each Cu atom in our tests against measurement. So it makes the real CuCl, CuBr and CuI unstable, and halides with less Cu too stable.", "The ground state's band edges weren't searched for again with spin–orbit coupling, so its gap with that may be too wide. The ground state's two gaps alone don't show whether spin–orbit coupling has inverted the bands.", "Without a U, the gap in r²SCAN+rVV10 of a compound with moments on an open d shell can be several times too narrow.", "r²SCAN+rVV10 can choose the wrong magnetic order, or give one to a crystal that really has none."], "caution": "Some of these results are doubtful; see the notes after them.", "values": {"electron_mass_mₑ": 5.5, "electron_masses_by_direction_mₑ": {"along b": 3.5, "along a": 3.8, "normal to the ab plane": "over 50"}, "electron_density_of_states_mass_mₑ": 8.3, "effective_density_of_conduction_states_at_300_K_per_cm3": 6e+20, "distance_to_the_next_conduction_band_of_its_spin_eV": 0.01, "hole_mass_mₑ": 1.3, "hole_masses_by_direction_mₑ": {"along a": 0.67, "along b": 1.4, "normal to the ab plane": "over 50"}, "hole_density_of_states_mass_mₑ": 4.0, "effective_density_of_valence_states_at_300_K_per_cm3": 2e+20, "distance_to_the_next_valence_band_of_its_spin_eV": 0.28}, "structure": {"cell": {"a": 7.239, "b": 3.538, "c": 7.198, "beta": 119.68}, "sites": [["Cu", "1a", 0, 0, 0], ["Cu", "1b", 0.4863, 0.5, 0.4909], ["I", "1a", 0.7422, 0, 0.4827], ["Br", "1a", 0.2649, 0, 0.5043], ["Br", "1b", 0.2306, 0.5, -0.0007], ["Br", "1b", 0.7705, 0.5, 0.0015]], "relaxed_in": "r²SCAN+rVV10", "starting_structure": "a calculated one from the Open Quantum Materials Database"}, "ground_state": {"method": "r²SCAN+rVV10", "program": "dft", "energy_above_hull_meV_per_atom": 9, "magnetic_order": "antiferromagnetic"}, "notes_on_the_results": {"notes": ["Electrons: 3.54 mₑ along b, 3.81 along a and 240 normal to the ab plane, with a harmonic mean of 5.46. Their density-of-states mass, with all bands and valleys, is 8.34 mₑ. At the edge's own wavevector, the next band of its spin lies 0.23 eV higher. Among the states within 0.1 eV of the edge, that vertical distance falls to about 0.01 eV.", "Holes: 0.67 mₑ along a, 1.36 along b and 110 normal to the ab plane, with a harmonic mean of 1.35. Their density-of-states mass, with all bands and valleys, is 3.95 mₑ. At the edge's own wavevector, the next band of its spin lies 0.46 eV lower. Among the states within 0.1 eV of the edge, that vertical distance falls to about 0.28 eV.", "The gap of these bands, 0.20 eV, is well under HSE06's, 1.28, but HSE06 can overstate the gaps of such compounds, so either may be the nearer.", "The remaining notes are on the crystal's structure and ground state.", "In its magnetic order, a distortion shifts atoms by up to 0.03 Å, which is averaged out in the structure that is given."], "on_the_method": {"known_error": "We have no test on magnets or on bands as narrow as its electrons', whose masses depend strongly on the functional, and whose real carriers often hop as small polarons."}}, "run_times": {"this_property": ["r²SCAN+rVV10 single point with band energies, 9 runs (24 atoms, 144 k-points, spin-polarised): from 2.4 min (bands at 160 k-points) to 9.9 min (bands at 269 k-points) on 16 vCPUs, summing to 51 min.", "BoltzTraP2, band interpolation and Boltzmann transport (24 atoms, 12 bands, 567 irreducible k-points): 5 s on 4 vCPUs (Intel Xeon).", "Together these used 14 vCPU-hours."]}}